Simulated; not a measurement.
{"formula": "GaSb2O6", "space_group": "P4_2/mnm", "property": "electric field gradients and quadrupole couplings", "method": {"name": "r²SCAN", "program": "dft", "known_error": "In our tests on 74 crystals, 83 quadrupole couplings of various elements lay typically 10% from the measured ones, and within 25% four times in five, though small ones can be far off."}, "notes": ["The gradients are for atoms at rest. Vzz is the tensor's principal value of largest size. A coupling is the size of eQVzz/h, for the isotope's tabulated quadrupole moment Q (Stone, IAEA, INDC(NDS)-0833, 2021). A site's number counts its element's sites in the structure's order.", "Spin–orbit coupling is left out, which can move the gradients at and beside Sb. In our tests it moved some heavy elements' by next to nothing, and Bi's in Bi₂Se₃ by over half."], "caution": "Some of these results are doubtful; see the notes after them.", "values": {"sites": {"Ga": {"Vzz_1e21_V_per_m2": 2.26, "asymmetry": 0.53, "isotope": "69Ga", "quadrupole_coupling_size_MHz": 9.35, "highest_NQR_line_MHz": 4.89}, "Sb": {"Vzz_1e21_V_per_m2": 4.45, "asymmetry": 1.0, "isotope": "121Sb", "quadrupole_coupling_size_MHz": 58.4, "highest_NQR_line_MHz": 15.4}, "O1": {"Vzz_1e21_V_per_m2": -12.3, "asymmetry": 0.43, "isotope": "17O", "quadrupole_coupling_size_MHz": 7.64, "highest_NQR_line_MHz": 2.22}, "O2": {"Vzz_1e21_V_per_m2": -11.6, "asymmetry": 0.48, "isotope": "17O", "quadrupole_coupling_size_MHz": 7.19, "highest_NQR_line_MHz": 2.07}}}, "structure": {"cell": {"a": 4.715, "c": 9.469}, "sites": [["Ga", "2a", 0, 0, 0], ["Sb", "4e", 0, 0, 0.3329], ["O", "4f", 0.3026, 0.3026, 0], ["O", "8j", 0.3077, 0.3077, 0.336]], "relaxed_in": "r²SCAN", "starting_structure": "a calculated one from the Alexandria database"}, "ground_state": {"method": "r²SCAN", "program": "dft", "energy_above_hull_meV_per_atom": 117, "magnetic_order": "none"}, "notes_on_the_results": {"notes": ["By Löwdin's projections, Sb's p orbital along the axis of Vzz holds 0.56 electrons, and the two across it 0.58 each on average. These counts move charge from anions to cations, so they compare only between sites with like neighbours, and to about 0.03 electron. In our tests an imbalance of under 0.2 electron followed the gradient poorly.", "At Ga, O1 and O2, a coarser mesh of k-points may change the gradient by up to a quarter, or by 0.04 × 10²¹ V/m² where it is small.", "Where the asymmetry is near 1, Vzz's sign and axis say little.", "The remaining notes are on the crystal's structure and ground state.", "By the formula's charges, its Sb has a partly filled s shell, so in the real crystal those ions may split into two valences and open a gap. In our tests BaBiO₃, SrBiO₃ and BiO₂ were metals with one Bi site, but had gaps in lower forms with two."]}, "run_times": {"this_property": ["r²SCAN single point with electric field gradients (18 atoms, 968 k-points): 10 s on 16 vCPUs (AMD EPYC).", "r²SCAN single point with electric field gradients (18 atoms, 432 k-points): 22 s on 4 vCPUs (Intel Xeon).", "r²SCAN single point (18 atoms, 432 k-points): 33 s on 4 vCPUs (Intel Xeon).", "Together these used 6.3 vCPU-minutes."]}}